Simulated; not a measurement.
{"formula": "Y2MnAl3", "space_group": "P6_3/mmc", "property": "relaxed structure and formation energy", "method": {"name": "r²SCAN", "program": "dft", "known_error": "On magnetic metals in our tests, it missed measured formation enthalpies by 0.08 eV per atom and volumes by 2% on average. Its competing phases and elements may have used any of our builds. Put on one zero, their energies agreed within 0.13 meV per atom in nine of ten, but about one magnetic run in fifty ended in another state."}, "notes": ["A learned potential took the relaxation's first steps, and DFT finished it. No distortion of lower symmetry was looked for, except any that an order of spins or orbitals brings, so the crystal may be unstable against one.", "The hull is built from a list of measured and predicted phases of these elements, in the same method. Most of those were relaxed by a learned potential and then loosely by DFT, which in a few left the potential's cell as it was.", "In our tests the cohesive energies of 22 transition metals missed by 0.4 eV per atom on average, and a compound carries its elements' errors in proportion.", "The states at the Fermi level are averaged over about 0.1 eV.", "The formation energy is relative to hcp Y (ferromagnetic in r²SCAN, unlike the real metal; the moments lower that metal by about 40 meV per Y atom), antiferromagnetic δ-Mn (lower in r²SCAN than its usual form) and fcc Al.", "r²SCAN can give a metal moments that are too large, or that the real one lacks, and can choose the wrong order."], "structure": {"cell": {"a": 5.611, "c": 8.861}, "sites": [["Y", "4f", "1/3", "2/3", 0.061], ["Mn", "2a", 0, 0, 0], ["Al", "6h", 0.8323, 0.6646, 0.25]], "relaxed_in": "r²SCAN", "before_relaxation": {"source": "a calculated one from the Alexandria database", "space_group": "P6_3/mmc", "cell": {"a": 5.605, "c": 8.772}, "sites": [["Y", "4f", "1/3", "2/3", 0.0568], ["Mn", "2a", 0, 0, 0], ["Al", "6h", 0.8343, 0.6686, 0.25]]}}, "values": {"formation_energy_eV_per_atom": -0.505, "energy_above_hull_meV_per_atom": 0, "cohesive_energy_eV_per_atom": 4.21, "band_gap_eV": 0.0, "states_at_fermi_level_per_eV_per_atom": 0.58, "unenhanced_sommerfeld_coefficient_mJ_per_K2_per_mol_of_atoms": 1.37, "density_g_per_cm3": 4.31, "volume_Å3_per_atom": 20.13, "magnetic_order": "ferromagnetic", "kind_of_order_is_decided_in_this_method": true, "net_moment_μB_per_formula_unit": 3.6, "dimensions_of_bonding": 3, "is_polar": false, "nearest_neighbours_Å": {"Mn–Al": 2.75, "Y–Al": 3.19}, "neighbours": {"Y": "9 Al (3 at 3.19 and 6 at 3.27 Å), 3 Mn at 3.28 Å and 4 Y (1 at 3.35 and 3 at 3.41 Å)", "Mn": "6 Al at 2.75 Å and 6 Y at 3.28 Å [icosahedron]", "Al": "2 Mn at 2.75 Å, 4 Al (2 at 2.79 and 2 at 2.82 Å) and 6 Y (2 at 3.19 and 4 at 3.27 Å) [icosahedron]"}, "lowest_mixture_of_other_formulas": [{"formula": "YAl2", "space_group": "Fd-3m", "share_of_atoms": 0.5, "formation_energy_eV_per_atom": -0.581, "structure_is_from": "the Materials Project"}, {"formula": "YMnAl", "space_group": "Imma", "share_of_atoms": 0.5, "formation_energy_eV_per_atom": -0.382, "structure_is_from": "the Materials Project"}], "energy_above_that_mixture_meV_per_atom": -23}, "notes_on_the_results": {"notes": ["Another structure of this formula, one from Alexandria in space group R-3m, lies 2 meV per atom below the crystal, which counts as a tie, and has nearly the same volume.", "The relaxed crystal is itself among the listed phases, one from Alexandria."]}, "run_times": {"relaxation_and_ground_state": ["The learned potential PET-OMat, first guess at the structure, which DFT may not use (12 atoms): 9 s on 4 vCPUs (AMD EPYC).", "r²SCAN single point, 5 runs (12 atoms, spin-polarised): from 14 s (245 k-points, light settings) to 19 s (294 k-points, light settings) on 4 vCPUs (AMD EPYC), summing to 81 s.", "r²SCAN single point, 8 runs (spin-polarised): from 8 s (12 atoms, 245 k-points, light settings) to 40 s (24 atoms, 144 k-points, light settings) on 16 vCPUs (AMD EPYC), summing to 2.8 min.", "r²SCAN relaxation, 2 runs (spin-polarised): 12 s (12 atoms, 245 k-points, 5 steps) and 22 s (24 atoms, 90 k-points, 4 steps) on 16 vCPUs (AMD EPYC).", "r²SCAN single point with band energies (12 atoms, 600 k-points, bands at 95 k-points, spin-polarised): 17 s on 16 vCPUs (AMD EPYC).", "Together these used 64 vCPU-minutes."]}}